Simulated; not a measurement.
{"formula": "OsO4", "space_group": "C2/c", "property": "relaxed structure and ground state", "method": {"name": "r²SCAN+D4", "program": "dft", "in_general": "The crystal is relaxed with density functional theory in a plane-wave PAW code, using r²SCAN+D4, with spin. That is r²SCAN, a meta-GGA functional, with the D4 correction for dispersion forces. DFT starts from a learned potential's guess (PET-MAD or PET-OMat) where that lies near the starting structure, and from the starting structure too where the guess goes far. A few collinear magnetic orders are tried wherever a moment survives, and the relaxation keeps the starting symmetry unless such an order lowers it. All this is at 0 K, for perfectly ordered crystals, without zero-point energy, spin–orbit coupling or a Hubbard U. D4 adds an attraction between pairs of atoms, whose strength goes by their elements, their numbers of neighbours and their estimated charges, and a term for triples. For many elements the pairs' strength can change abruptly with the number of neighbours, which put steps of up to 40 meV per atom in the energies of their measured crystals as we scaled the cells. Such steps turned up with Be, Na, Mg, K, Ca, Cr, Mn, Fe, Co, Ni, Rb, Sr, Tc, Ru, Pd, In, Sn, Cs, Ba, Eu, Re, Os, Tl and Pb, though seldom with some of them. Smaller ones, of up to about 7 meV per atom, also turned up with some of the other elements, most often Mo and W.", "caveats": ["An early structure has it in C2. This is the later one, in C2/c."]}, "notes": ["The dispersion term of r²SCAN+D4 can change abruptly with an atom's number of neighbours. As we scaled measured crystals' cells, this put steps of up to 13 meV per atom in the energies of some with Os. We didn't check this crystal or its elements' references for such a step. One could make its cell and energy wrong."], "values": {"volume_Å3_per_atom": 15.4, "density_g_per_cm3": 5.48, "formation_energy_eV_per_atom": -1.034, "band_gap_eV": 3.68, "least_direct_gap_eV": 3.75, "magnetic_order": "none"}, "structure": {"cell": {"a": 9.277, "b": 4.398, "c": 8.441, "beta": 116.56}, "sites": [["Os", "4e", 0, 0.2455, 0.25], ["O", "8f", 0.117, 0.022, 0.4243], ["O", "8f", 0.1187, 0.4689, 0.1932]], "relaxed_in": "r²SCAN+D4", "starting_structure": "a calculated one from the Materials Project", "before_relaxation": {"space_group": "C2/c", "cell": {"a": 9.322, "b": 4.436, "c": 8.466, "beta": 116.43}, "sites": [["Os", "4e", 0, 0.2467, 0.25], ["O", "8f", 0.1172, 0.0232, 0.4252], ["O", "8f", 0.1192, 0.47, 0.1927]]}}, "notes_on_the_results": {"notes": ["Relaxed OsO₄: space group C2/c, 10 atoms in the primitive cell, 15.40 Å³ per atom, 5.48 g/cm³", "Neighbours: Os has 4 O at 1.70 Å [OsO₄ tetrahedron]. O1 has 1 Os at 1.70 Å. O2 has 1 Os at 1.70 Å.", "The strongest bonds, judged by their lengths, form separate OsO₄ groups, and the shortest contact between those is O–O at 2.98 Å.", "Formation energy: −1.034 eV per atom, from hcp Os (space group P6_3/mmc) and O₂ molecules.", "Magnetism: no moments survive from a start with parallel spins.", "Band gap (r²SCAN+D4): 3.68 eV, indirect, from the zone-boundary point k = (0.5, 0.5, −0.5) to the zone-boundary point k = (1, 0, 0). The least direct gap is 3.75 eV, at the zone-boundary point k = (1, 0, 0). Here k is in the reciprocal axes of the conventional cell."]}, "run_times": {"this_calculation": ["r²SCAN+D4 single point (10 atoms, 64 k-points, spin-polarised): 8 s on 4 vCPUs (Intel Xeon).", "r²SCAN+D4 relaxation (10 atoms, 64 k-points, 9 steps): 12 s on 4 vCPUs (Intel Xeon).", "r²SCAN+D4 relaxation (10 atoms, 288 k-points, 2 steps): 6 s on 16 vCPUs (AMD EPYC).", "r²SCAN+D4 single point with band energies (10 atoms, 64 k-points, bands at 140 k-points): 7 s on 16 vCPUs (Intel Xeon).", "r²SCAN+D4 single point with band energies, 2 runs (10 atoms, 64 k-points): 5 s (bands at 17 k-points) and 7 s (bands at 66 k-points) on 4 vCPUs (Intel Xeon).", "Together these used 5.6 vCPU-minutes."]}}